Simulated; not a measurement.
{"formula": "Cd3BeS4", "space_group": "I-42m", "property": "barrier to an ion's migration", "of": {"ion": "Be", "charge": 2, "mechanism": "vacancy", "path": "the easiest that leads in all three directions"}, "method": {"name": "r²SCAN in a supercell, on paths from nudged elastic bands in the learned potential PET-MAD", "program": "The DFT code, with UPET 0.3.1 and ASE 3.30 for the paths", "known_error": "For doubly charged ions in crystals without moments we have compared only four barriers with measurements, which plain r²SCAN missed by 0.1 to 0.3 eV, three of them too low; the highest of those barriers is about 2.7 eV."}, "notes": ["The barrier is the least energy, above the lowest form of one isolated vacancy, at which the hops that were found join into one network in three directions. The energy to make the vacancy, its binding to other defects, and zero-point motion are left out.", "The potential's own figures and the size corrections come from structures that the learned potential PET-MAD relaxed and DFT didn't. The potential was trained on r²SCAN, and has no notion of charge.", "Each energy has its own size correction, for the strain between the defect and its periodic copies, which the potential finds in a cell of 320 atoms. By a sum over point charges, the charge's interaction with its copies makes the barrier too high by about 1.6 eV divided by the static permittivity, which wasn't calculated.", "The search follows a limited number of forms and hops, and can miss a lower path.", "Fixed settings of the search for hops, unless a run says otherwise: BFGS relaxes the defect's forms to 0.015 eV/Å or for 150 steps, whichever comes first. Each hop is first relaxed halfway along, in up to 5 of the roomiest ways past the atoms in between. Only hops that may bear on a barrier, and a few more, get a band, by one of those ways. Another way gets one only if its middle lies below that band's top, so a lower way can be missed. A band starts with 5 to 9 images between its ends, and has springs of 1 eV/Å² and the improved tangent. FIRE moves it to 0.3 eV/Å or for 25 steps, and then, with its top image climbing and looser limits for the others, to 0.04 eV/Å or for 80 steps. A band that passes a resting place is split there. A top image that hasn't settled is then moved on its own, by BFGS. A hop is given up if its ends relax to other places, if over 0.12 eV/Å is left on its top image, or if an atom jumps over 2.2 Å between images. In a larger cell BFGS relaxes each form and saddle to 0.01 eV/Å or for 110 steps, with a saddle kept from moving along its unstable mode, or along its band if none is found. It counts as lost there if its fastest atom's distance to one of its 4 nearest neighbours changes by over 0.3 Å. Any band still running 120 minutes into the search is stopped, and so is any relaxation at 180 minutes.", "Fixed settings of the denser bands in PET-MAD: up to 12 hops that still have no saddle, and may decide the easiest path or the barrier that was asked for, get such bands from two starts, and keep the lower. Those have 7 to 35 images between their ends, whatever number the run has set, and springs of 5 eV/Å². FIRE moves them whole for up to 250 steps, and only then do their top images climb, by BFGS. They are given up 220 minutes into the search, and in this potential the search's other two limits on time are 180 minutes longer than usual.", "Fixed settings of DFT's correction of a hop: it takes up to 10 quasi-Newton steps, which start from the potential's force constants and move no atom over 0.2 Å. They end once the next is predicted to change the energy by under 0.02 eV, or 0.06 after the last that is allowed, and that change is added. A saddle whose first forces reach 0.15 eV/Å (rms) is also tested by a step off it, if any step is left.", "The remaining notes are on the crystal's structure and ground state.", "The gap in r²SCAN is typically 20 to 30% too narrow, by our tests."], "caution": "Some of these results are doubtful; see the notes after them.", "values": {"barrier_in_all_three_directions_by_its_own_sites_alone_eV": 3.61, "hops_calculated_in_DFT": [{"between": "two Be sites", "length_Å": 6.84, "direction": "along ⟨111⟩", "saddle_above_the_lowest_form_eV": 3.61}], "neighbours_of_the_moving_ion": {"at_the_limiting_saddle": "2 S at 1.91 Å and 1 Cd at 2.60 Å", "nearest_other_atom_there": "Cd at 3.15 Å", "nearest_S_there_had_they_not_moved": "2.08 to 2.20 Å", "nearest_S_when_it_is_on_its_lattice_site": "4 at 2.14 Å"}, "size_correction_in_the_barrier_eV": -0.11, "by_the_learned_potential_alone": {"barrier_in_all_three_directions_by_its_own_sites_alone_eV": 3.65, "energies_along_the_limiting_hop_without_size_correction_eV": [0.0, 1.1, 2.4, 3.17, 3.18, 3.77, 3.27, 2.64, 2.13, 0.47, 0.0], "limiting_hop_bows_by_Å": 1.4}}, "structure": {"cell": {"a": 5.634, "c": 11.119}, "sites": [["Cd", "2a", 0, 0, 0], ["Cd", "4d", 0, 0.5, 0.25], ["Be", "2b", 0, 0, 0.5], ["S", "8i", 0.2186, 0.2186, 0.3887]], "relaxed_in": "r²SCAN", "starting_structure": "a calculated one from the Alexandria database"}, "ground_state": {"method": "r²SCAN", "program": "dft", "energy_above_hull_meV_per_atom": 32, "magnetic_order": "none"}, "notes_on_the_results": {"notes": ["Only hops between Be's own sites were tried, and the limiting one is 6.84 Å long, while Cd, which has the same charge, lies 3.96 Å from them. A path by way of its sites may be lower, so this needn't be Be's real barrier. In three zinc-blende alloys, an ion's barrier by such long hops was 1.7 to 2.3 times that by short ones, at a composition where it had most of the sites.", "The supercell has 64 atoms and repeats every 11.3 Å, with the crystal's lattice held. The vacancy is made by removing Be²⁺, against a uniform background charge, so no polaron goes with it.", "For the vacancy, DFT's energy is that of a structure which the potential relaxed and DFT didn't, since DFT's forces on it were already small.", "On the potential's vacancy and saddle, r²SCAN found forces of 0.07 eV/Å (rms). Relaxing the saddle in r²SCAN moved atoms by up to 0.06 Å. That took 1 step for the saddle.", "Of 3 candidate hops, the potential has a finished band for each. With no correction for the cell's size, it has the limiting hop's top at 3.77 eV. The lowest hops that this calculation left to the potential are one of 5.63 Å along a, with its top at 2.14 eV; one of 7.97 Å along ⟨110⟩, at 3.67 eV.", "The easiest path, which crosses the crystal in the ab plane, takes 1.79 eV, by a calculation that rests partly on structures which only the potential relaxed. The 1.79 eV is by Be's own sites alone, and a path by way of Cd's may be lower.", "The potential's own barrier is rough, as any over 3 eV is, since a potential learns few cells that are so squeezed.", "In the supercell the potential has 2.14 eV for the saddle that limits its own easiest path, and on the same structures, with no atom moved, a second potential, PET-OMat, has 2.06 eV."]}, "run_times": {"this_property": ["The learned potential PET-MAD, relaxations and nudged elastic bands for a vacancy's hops, then single points of the smaller cell in PET-OMat (63 atoms, at least 3 paths, minima and saddles relaxed again with 319 atoms): 17 min on 16 vCPUs (Intel Xeon).", "The learned potential PET-MAD, finite-difference Hessian to precondition DFT's steps, 2 runs (63 atoms): 66 to 68 s each on 4 vCPUs (AMD EPYC).", "r²SCAN single point, 3 runs (63 atoms, 1 k-point, charged cell): 37 to 57 s each on 4 vCPUs (Intel Xeon), summing to 2.2 min.", "Together these used 4.8 vCPU-hours."]}}